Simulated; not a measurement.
{"formula": "SrMg11Al", "space_group": "C2/m", "property": "electric field gradients and quadrupole couplings", "method": {"name": "r²SCAN", "program": "dft", "known_error": "In our tests on 74 crystals, 83 quadrupole couplings of various elements lay typically 10% from the measured ones, and within 25% four times in five, though small ones can be far off."}, "notes": ["The gradients are for atoms at rest. Vzz is the tensor's principal value of largest size. A coupling is the size of eQVzz/h, for the isotope's tabulated quadrupole moment Q (Stone, IAEA, INDC(NDS)-0833, 2021). A site's number counts its element's sites in the structure's order."], "caution": "Some of these results are doubtful; see the notes after them.", "values": {"sites": {"Sr": {"Vzz_1e21_V_per_m2": 1.48, "asymmetry": 0.25, "isotope": "87Sr", "quadrupole_coupling_size_MHz": 10.9, "highest_NQR_line_MHz": 1.8}, "Mg1": {"Vzz_1e21_V_per_m2": -0.36, "asymmetry": 0.25, "isotope": "25Mg", "quadrupole_coupling_size_MHz": 1.71, "highest_NQR_line_MHz": 0.507}, "Mg2": {"Vzz_1e21_V_per_m2": 0.44, "asymmetry": 0.6, "isotope": "25Mg", "quadrupole_coupling_size_MHz": 2.11, "highest_NQR_line_MHz": 0.595}, "Mg3": {"Vzz_1e21_V_per_m2": 0.59, "asymmetry": 0.84, "isotope": "25Mg", "quadrupole_coupling_size_MHz": 2.84, "highest_NQR_line_MHz": 0.77}, "Mg4": {"Vzz_1e21_V_per_m2": 0.36, "asymmetry": 0.25, "isotope": "25Mg", "quadrupole_coupling_size_MHz": 1.73, "highest_NQR_line_MHz": 0.512}, "Al": {"Vzz_1e21_V_per_m2": -0.78, "asymmetry": 0.23, "Vzz_axis": "at 33° to its shortest bond (to Mg)", "isotope": "27Al", "quadrupole_coupling_size_MHz": 2.75, "highest_NQR_line_MHz": 0.815}}}, "structure": {"cell": {"a": 5.859, "b": 14.633, "c": 7.836, "beta": 111.29}, "sites": [["Sr", "2a", 0, 0, 0], ["Mg", "2c", 0, 0, 0.5], ["Mg", "4e", 0.25, 0.25, 0], ["Mg", "8j", 0.106, 0.3925, 0.2218], ["Mg", "8j", 0.1785, 0.1753, 0.3577], ["Al", "2d", 0, 0.5, 0.5]], "relaxed_in": "r²SCAN", "starting_structure": "a calculated one from the Alexandria database"}, "ground_state": {"method": "r²SCAN", "program": "dft", "energy_above_hull_meV_per_atom": 10, "magnetic_order": "none"}, "notes_on_the_results": {"notes": ["At Al, a coarser mesh of k-points changes the gradient by 5%.", "By Löwdin's projections, Al's p orbital along the axis of Vzz holds 1.24 electrons, and the two across it 1.20 each on average. These counts move charge from anions to cations, so they compare only between sites with like neighbours, and to about 0.03 electron. In our tests an imbalance of under 0.2 electron followed the gradient poorly.", "At Sr, Mg1, Mg2, Mg3 and Mg4, a coarser mesh of k-points may change the gradient by up to a quarter, or by 0.04 × 10²¹ V/m² where it is small.", "Where the asymmetry is near 1, Vzz's sign and axis say little."]}, "run_times": {"this_property": ["r²SCAN single point with electric field gradients, 2 runs (13 atoms): 11 s (375 k-points) and 20 s (648 k-points) on 16 vCPUs (AMD EPYC).", "r²SCAN single point (13 atoms, 375 k-points): 25 s on 16 vCPUs (AMD EPYC).", "Together these used 15 vCPU-minutes."]}}